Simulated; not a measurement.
{"formula": "CuVO4", "space_group": "Imma", "property": "vacancy", "of": {"defect": "Cu vacancy", "charge": 0}, "method": {"name": "r²SCAN+rVV10 supercell, relaxed in a fixed cell", "program": "dft", "known_error": "In 25 pure metals the vacancy's energy was 0.3 eV from the measured one on average and up to 1.1 eV off, and five vacancies other than O's in compounds with a gap were 0.2 to 1.1 eV too low; no alloy or metallic compound was checked, and of magnetic compounds only two oxides, whose O vacancies were 0.3 and 0.9 eV too high."}, "notes": ["It is in a supercell of 96 atoms that repeats every 11.1 Å.", "In the compound the chemical potential of Cu is at most its element's, and wherever it is lower, the vacancy costs less by as much.", "Only the neutral defect was calculated, though in a crystal with a gap a charged one may cost less."], "caution": "The crystal's structure or ground state is in some doubt; see the notes after the results.", "values": {"formation_energy_with_its_atom_put_in_its_element_eV": 3.8, "the_same_with_no_atom_moved_eV": 6.1, "element_as": "fcc Cu (space group Fm-3m)", "change_of_net_moment_muB": 1.0}, "structure": {"cell": {"a": 5.588, "b": 6.104, "c": 7.448}, "sites": [["Cu", "4c", 0.25, 0.25, 0.25], ["V", "4e", 0, 0.25, 0.711], ["O", "8h", 0, 0.057, 0.2327], ["O", "8i", 0.2406, 0.25, 0.5796]], "relaxed_in": "r²SCAN+rVV10", "starting_structure": "a calculated one from the Alexandria database"}, "ground_state": {"method": "r²SCAN+rVV10", "program": "dft", "energy_above_hull_meV_per_atom": 83, "magnetic_order": "none"}, "notes_on_the_results": {"notes": ["Relaxing moves the nearest atoms: 4 O by between 0.94 Å inwards and 0.09 Å outwards. The distances that shorten by 0.4 Å or more, to under 3.6 Å, are 1 O–O from 2.36 to 1.21 Å, 1 Cu–O from 2.46 to 1.84 Å, 1 Cu–O from 3.31 to 1.97 Å, 1 Cu–V from 4.25 to 3.29 Å, 1 Cu–O from 3.76 to 2.71 Å, 1 O–V from 3.75 to 3.28 Å and 9 more, which may include new bonds. Further out, 1 Cu and 1 O move by 0.7 to 1.3 Å.", "Some of its spins oppose each other, with up to 0.6 μB on one atom. The crystal's gap in r²SCAN+rVV10 is 0.46 eV, and the vacancy leaves no level deep in it, and no free electrons or holes.", "A learned potential (PET-OMat) gave DFT its first guess. It also pushed the atoms around this vacancy to look for other minima, and the lowest that it reached in that way led DFT to the form that counts. Such a search can miss a still lower one. Three further starting structures for DFT had a new bond between two of the vacancy's anions. Those gave no clearly lower form. Also relaxed: the same site from a starting structure with bonded anions, 0.67 eV higher (its largest move is O's 0.59 Å and its shortest new contact is O–O at 1.26 Å); the same site from the undistorted crystal, 1.83 eV higher (its largest move is V's 0.17 Å); the same site from a starting structure with bonded anions, 1.94 eV higher (its largest move is O's 0.78 Å and its shortest new contact is O–O at 1.28 Å); the same site from a starting structure with bonded anions, 2.30 eV higher.", "The remaining notes are on the crystal's structure and ground state.", "Learned potentials relaxed some other structures of this formula and put them higher, and DFT didn't calculate them, so one may still be lower.", "In r²SCAN+rVV10, a gap as narrow as this crystal's is often half the real one, or less."]}, "run_times": {"this_property": ["The learned potential PET-OMat, relaxations of a supercell with a vacancy (95 atoms, 1 defect position): 2.3 min on 16 vCPUs (AMD EPYC).", "r²SCAN+rVV10 relaxation in a fixed cell, 11 runs (2×2×2 k-mesh): from 47 s (95 atoms, 10 steps) to 10 min (95 atoms, spin-polarised, 24 steps) on 16 vCPUs (Intel Xeon), summing to 29 min.", "r²SCAN+rVV10 single point, 14 runs (95 atoms, spin-polarised): from 31 s (2×2×2 k-mesh) to 10 min (45 k-points) on 16 vCPUs, summing to 32 min.", "r²SCAN+rVV10 single point, 2 runs (12 atoms): 8 s (4×4×4 k-mesh) and 17 s (360 k-points) on 4 vCPUs (Intel Xeon).", "Together these used 17 vCPU-hours.", "Its runs, timed or not, include those on the perfect crystal, but not any shared ones behind its element's energy."]}}